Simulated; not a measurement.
{"formula": "NaSiBO4", "space_group": "P6_3", "property": "effective masses", "method": {"name": "r²SCAN without spin–orbit coupling or phonons, as the bare bands' conductivity masses, averaged over each edge's carriers at 300 K", "program": "The DFT code and BoltzTraP2 26.3.1", "known_error": "In our tests against HSE06 with spin–orbit coupling, r²SCAN's mean masses were 8% off for the electrons of 12 semiconductors and 13% off for the holes of nine, which were mostly too light."}, "notes": ["A carrier's mass is the harmonic mean over directions.", "The distance to the next band is the least at one k-point, among the states within 0.1 eV of the edge.", "The remaining notes are on the crystal's structure and ground state.", "A real form can lie above another if it is made at high pressure or temperature. DFT can also misrank two forms, as r²SCAN puts rutile above anatase, and hcp Co above bcc.", "The gap in r²SCAN is typically 20 to 30% too narrow, by our tests."], "caution": "The crystal's structure or ground state is in some doubt; see the notes after the results.", "values": {"electron_mass_mₑ": 0.53, "electron_density_of_states_mass_mₑ": 0.53, "effective_density_of_conduction_states_at_300_K_per_cm3": 9.6e+18, "conduction_bottom_at": "Γ", "distance_to_the_next_conduction_band_eV": 2.12, "hole_mass_mₑ": 2.7, "hole_masses_by_direction_mₑ": {"in the ab plane": 6.2, "along c": 1.3}, "hole_density_of_states_mass_mₑ": 3.2, "effective_density_of_valence_states_at_300_K_per_cm3": 1.4e+20, "valence_top_at": "Γ", "distance_to_the_next_valence_band_eV": 0.07}, "structure": {"cell": {"a": 8.031, "c": 7.693}, "sites": [["Na", "2a", 0, 0, 0], ["Na", "2b", "1/3", "2/3", 0.0326], ["Na", "2b", "1/3", "2/3", 0.464], ["Si", "6c", 0.0221, 0.339, 0.7187], ["B", "6c", 0.0184, 0.3383, 0.3387], ["O", "6c", 0.0731, 0.5295, 0.2642], ["O", "6c", 0.0933, 0.3677, 0.5184], ["O", "6c", 0.1127, 0.2521, 0.2401], ["O", "6c", 0.1903, 0.7902, 0.8401]], "relaxed_in": "r²SCAN", "starting_structure": "a calculated one from the Materials Project"}, "ground_state": {"method": "r²SCAN", "program": "dft", "energy_above_hull_meV_per_atom": 9, "magnetic_order": "none"}, "notes_on_the_results": {"notes": ["The remaining notes are on the crystal's structure and ground state.", "The crystal lies 9 meV per atom above another structure of this formula, in space group P2_1/c."]}, "run_times": {"this_property": ["r²SCAN single point with band energies, 5 runs (42 atoms, 3×3×3 k-mesh): from 16 s (bands at 20 k-points) to 1.8 min (bands at 320 k-points) on 16 vCPUs (AMD EPYC), summing to 4.8 min.", "BoltzTraP2, band interpolation and Boltzmann transport (42 atoms, 7 bands, 133 irreducible k-points): 4 s on 4 vCPUs (AMD EPYC).", "Together these used 77 vCPU-minutes."]}}